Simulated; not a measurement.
{"formula": "CeRhAs", "space_group": "Pnma", "property": "relaxed structure and ground state", "method": {"name": "r²SCAN+rVV10", "program": "dft", "in_general": "The crystal is relaxed with density functional theory in a plane-wave PAW code, using r²SCAN+rVV10, with spin. That is r²SCAN, a meta-GGA functional, with the nonlocal rVV10 term for dispersion forces. DFT starts from a learned potential's guess (PET-MAD or PET-OMat) where that lies near the starting structure, and from the starting structure too where the guess goes far. A few collinear magnetic orders are tried wherever a moment survives, and the relaxation keeps the starting symmetry unless such an order lowers it. All this is at 0 K, for perfectly ordered crystals, without zero-point energy, spin–orbit coupling or a Hubbard U."}, "notes": ["r²SCAN leaves the 4f electron of trivalent Ce at the Fermi level, which can make an insulator a metal. A partly filled 4f shell has several states in r²SCAN, and a calculation can end in one that is up to 0.1 eV per atom above the lowest."], "values": {"volume_Å3_per_atom": 19.91, "density_g_per_cm3": 8.84, "formation_energy_eV_per_atom": -1.243, "cohesive_energy_eV_per_atom": 5.65, "band_gap_eV": 0.1, "least_direct_gap_eV": 0.12, "magnetic_order": "antiferromagnetic", "net_spin_moment_μB_per_formula_unit": 0.0, "largest_atomic_spin_moment_μB": 0.28}, "structure": {"cell": {"a": 7.588, "b": 4.404, "c": 7.15}, "sites": [["Ce", "4c", -0.0094, 0.25, 0.2291], ["Rh", "4c", 0.253, 0.25, 0.5601], ["As", "4c", 0.2824, 0.25, 0.9065]], "relaxed_in": "r²SCAN+rVV10", "starting_structure": "a measured one from the Crystallography Open Database", "before_relaxation": {"space_group": "Pnma", "cell": {"a": 7.535, "b": 4.308, "c": 7.365}, "sites": [["Ce", "4c", 0.0018, 0.25, 0.2278], ["Rh", "4c", 0.2212, 0.25, 0.5758], ["As", "4c", 0.2639, 0.25, 0.9125]]}}, "measured": ["Measured at an unlisted temperature: a = 7.535 Å, b = 4.308 Å and c = 7.365 Å (Journal of Alloys and Compounds 313, 5, 2000; COD 1521878). The relaxed volume is 0.1% smaller. In the measured cell, the relaxed fractional coordinates put every atom within 0.27 Å of its measured place. One As atom's nearest Ce in the measured crystal lies at 3.05 Å, and in the relaxed one those two lie 3.20 Å apart. One Rh atom's 2 nearest Ce in the measured crystal lie at a mean of 3.06 Å, and in the relaxed one the same atoms lie at a mean of 2.92 Å. Either the calculation or the measurement may be at fault, since published coordinates are often much less sure than the cell."], "notes_on_the_results": {"notes": ["Relaxed CeRhAs: space group Pnma, 12 atoms in the primitive cell, 19.91 Å³ per atom, 8.84 g/cm³", "Neighbours: Ce has 6 Rh (1 at 2.74 and 5 at 3.09 to 3.25 Å), 6 As at 3.05 to 3.20 Å and 2 Ce at 3.81 Å. Rh has 3 As (2 at 2.48 and 1 at 2.49 Å) and 6 Ce (1 at 2.74 and 5 at 3.09 to 3.25 Å). As has 3 Rh (2 at 2.48 and 1 at 2.49 Å) and 6 Ce at 3.05 to 3.20 Å.", "DFT ends in this structure both from the starting structure and from a learned potential's guess.", "Formation energy: −1.243 eV per atom, from fcc Ce (space group Fm-3m), fcc Rh (space group Fm-3m) and grey As (space group R-3m).", "Magnetism: antiferromagnetic, with no net moment. Spins are opposed in all of the Ce–Ce pairs at 3.81 Å and in half at 3.95 Å. The moments within atomic spheres, whose radii are about 0.4 of each atom's shortest bond and so grow with it, are Ce ±0.28 μB.", "This is the lowest state found from 15 collinear starts. On the structure relaxed from parallel spins, rougher runs with fewer k-points give the states these energies in meV per Ce, by the share of Ce–Ce pairs that are opposed: this order (all at 3.79 Å, half at 3.94 Å, half at 5.55 Å and all at 7.16 Å), −1.0; half at 3.79 Å, half at 3.94 Å, half at 5.55 Å and all at 7.16 Å, −0.8; none at 3.79 Å, half at 3.94 Å, half at 5.55 Å and all at 7.16 Å, −0.7; no moments, 0. With each relaxed and with the full k-points, this state lies 1.3 meV per Ce below the state without moments.", "Band gap (r²SCAN+rVV10): 0.10 eV, indirect. The least direct gap is 0.12 eV. That is in the zone of the magnetic cell, which is twice as large as the crystal's primitive cell and folds its bands."]}, "run_times": {"this_calculation": ["r²SCAN+rVV10 single point, 6 runs (12 atoms): from 88 s (144 k-points, light settings) to 5.3 min (54 k-points, spin-polarised) on 4 vCPUs (Intel Xeon), summing to 16 min.", "r²SCAN+rVV10 single point, 18 runs: from 29 s (12 atoms, 400 k-points) to 5.8 min (24 atoms, 192 k-points, spin-polarised) on 16 vCPUs, summing to 39 min.", "r²SCAN+rVV10 relaxation, 6 runs: from 91 s (12 atoms, 60 k-points, spin-polarised, 6 steps) to 9.2 min (24 atoms, 192 k-points, spin-polarised, 6 steps) on 16 vCPUs (AMD EPYC), summing to 24 min.", "r²SCAN+rVV10 single point with band energies, 2 runs (24 atoms, 192 k-points, spin-polarised): 6.2 min (bands at 22 k-points) and 8.8 min (bands at 114 k-points) on 16 vCPUs (Intel Xeon).", "Together these used 22 vCPU-hours."]}}